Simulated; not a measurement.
{"material": "amorphous Sb₁₇Ge₉Se₆₄Te₁₀", "nominal_atomic_percent": {"Ge": 9.0, "Sb": 17.0, "Se": 64.0, "Te": 10.0}, "how_its_cells_were_made": "A learned potential (a NEP) cooled 6 melts of about 100 atoms (starting temperature 1200 K) at 0.7 K/ps, under 0.3 GPa, and another, PET-MAD, annealed them. VASP, in r²SCAN+rVV10 without spin, then relaxed each glass's atoms and volume at 0 K. The melts were cooled under a load, which was chosen to bring six trial glasses near their measured densities. So fast a quench leaves more disorder than a real glass has, and the composition may really crystallise or unmix.", "cell": "Number 2 of 6. One cell's values scatter about the glass's.", "atoms_in_the_cell": {"Ge": 9, "Sb": 18, "Se": 66, "Te": 10}, "structure": {"method": "A learned potential's quench, last relaxed in r²SCAN+rVV10 by our DFT code.", "cubic_cell_side_angstrom": 14.683, "positions_angstrom": {"Ge": [[4.08, 10.24, 5.85], [9.14, 4.62, 3.45], [8.32, 5.07, 10.79], [9.65, 8.54, 2.65], [0.03, 10.65, 12.16], [13.76, 3.19, 9.46], [14.64, 5.15, 2.85], [4.64, 13.78, 11.12], [6.52, 7.33, 13.03]], "Sb": [[8.62, 10.98, 8.24], [4.6, 14.1, 14.37], [13.88, 7.3, 9.4], [9.95, 14.52, 12.02], [2.87, 10.19, 2.73], [14.32, 8.56, 0.98], [8.74, 10.19, 12.03], [4.88, 13.61, 3.76], [1.44, 1.24, 12.01], [11.45, 8.54, 6.9], [2.13, 4.82, 10.62], [6.09, 1.02, 8.46], [3.16, 9.16, 12.52], [11.02, 0.77, 8.55], [3.63, 3.76, 6.52], [7.94, 1.66, 4.95], [5.72, 6.37, 8.13], [1.22, 8.31, 6.28]], "Se": [[14.23, 13.9, 3.54], [5.81, 13.22, 9.15], [5.61, 0.84, 12.4], [5.9, 11.72, 5.98], [12.65, 3.33, 7.36], [1.47, 9.94, 10.47], [4.66, 1.22, 2.22], [10.42, 13.61, 1.09], [14.06, 12.84, 11.52], [9.09, 2.0, 9.91], [5.56, 5.31, 5.73], [13.56, 7.13, 3.42], [6.98, 9.52, 13.87], [10.27, 3.72, 11.04], [10.85, 8.04, 0.68], [6.47, 3.94, 11.64], [1.38, 2.76, 9.13], [4.13, 8.46, 0.58], [1.14, 10.54, 14.26], [2.21, 11.45, 5.03], [13.94, 9.57, 7.49], [1.41, 7.19, 12.78], [14.3, 2.72, 14.53], [2.9, 3.33, 12.59], [10.87, 10.2, 3.8], [14.29, 5.01, 0.42], [10.55, 13.23, 9.92], [2.67, 14.56, 10.16], [4.68, 11.85, 1.83], [9.39, 3.86, 5.67], [8.27, 8.96, 6.55], [14.62, 12.34, 1.82], [7.48, 13.8, 3.39], [11.14, 4.42, 2.15], [13.87, 5.0, 11.01], [7.56, 9.79, 2.49], [0.85, 6.17, 7.74], [5.98, 5.88, 0.16], [14.15, 10.25, 2.94], [8.77, 6.93, 12.24], [4.53, 12.02, 12.68], [8.1, 12.78, 12.59], [7.33, 3.55, 2.5], [3.56, 3.95, 3.24], [7.07, 9.97, 10.06], [10.53, 1.25, 4.69], [8.17, 0.16, 7.16], [9.18, 6.85, 4.26], [4.92, 7.34, 11.3], [4.51, 4.18, 9.0], [13.73, 13.78, 7.45], [8.18, 5.55, 8.48], [14.35, 3.03, 3.7], [12.56, 9.57, 12.26], [4.59, 1.29, 6.32], [1.75, 14.66, 4.19], [2.03, 14.64, 14.23], [11.72, 12.71, 6.62], [3.27, 9.12, 7.77], [11.68, 6.38, 8.38], [2.18, 5.86, 3.58], [10.91, 9.98, 8.99], [12.81, 1.29, 10.48], [4.38, 8.63, 4.15], [12.06, 2.31, 13.9], [11.8, 10.85, 14.06]], "Te": [[8.35, 10.87, 4.66], [7.24, 3.72, 14.2], [9.95, 5.65, 0.15], [12.42, 13.35, 13.45], [11.12, 13.43, 4.25], [2.21, 6.79, 0.54], [7.87, 13.37, 0.65], [14.08, 1.35, 6.35], [2.08, 1.92, 2.47], [10.86, 1.62, 1.38]]}}, "density": {"method": "The volume that VASP's r²SCAN+rVV10 gave after the learned potential's quench.", "known_error": "It was about 4% under the measured density in 32 chalcogenide glasses and films.", "g_per_cm3": 4.9}, "thermal_conductivity": {"method": "Calculated by the harmonic theory of Allen and Feldman, in r²SCAN+rVV10 without spin, by our plane-wave PAW DFT code. That relaxed the cell's atoms again at its volume, to 0.003 eV/Å, and found its force constants by perturbation theory, at 300 eV and Γ. They were interpolated to 4×4×4 wavevectors, with the long-ranged forces of the Born charges. A mode's diffusivity sums its couplings to the others by the heat flux, and we gave that sum's delta function a Gaussian's standard deviation of 0.33 meV, which is four spacings of the lower half of the modes. The modes have Bose–Einstein statistics, and the structure is frozen at every temperature. Anharmonicity, the long free paths of sound waves, any electrons' heat and a film's interfaces are left out.", "known_error": "It usually reads low, and it failed its check on changes. For about 35 chalcogenide glasses and films at room temperature, it gave a median of about 0.75 of the measured value, and 0.6 to 1.15 for eight in ten. Most bulk selenides read about 0.7, as did Ge₂Sb₂Te₅, the best-measured film, while one laboratory's films and two Te-rich glasses mostly read high. It followed the changes among bulk Ge–Ga–Se glasses, but among like tellurides it did worse than assuming none. Other temperatures are unchecked, and many such glasses soften or crystallise below 600 K.", "at_300_k_w_per_m_k": 0.165, "along_x_y_and_z_at_300_k_w_per_m_k": [0.154, 0.182, 0.159], "by_temperature_w_per_m_k": {"100 K": 0.15, "150 K": 0.159, "200 K": 0.162, "250 K": 0.164, "300 K": 0.165, "400 K": 0.166, "500 K": 0.167, "600 K": 0.167}}, "dielectric_response": {"method": "Perturbation theory in r²SCAN+rVV10 by our DFT code, on one shifted k-point, with the ions' part from the harmonic modes at Γ. One soft mode can dominate that part in a cell.", "known_error": "These weren't checked against measurements, and defect levels in a quenched cell's gap can inflate them. In 99 chalcogenide cells the electronic constant was a median 6% above that of a method in VASP, and the static one 9%. In this cell, the program warned that the k-points may be too few for this response.", "electronic_dielectric_constant": 10.4, "static_dielectric_constant": 24.3, "mean_born_charges_e": {"Ge": 2.66, "Sb": 3.3, "Se": -1.56, "Te": 1.95}}, "run_times": ["r²SCAN+rVV10 relaxation, perturbation theory with a field and Allen–Feldman sums in our DFT code (103 atoms): 3,432 s on 16 vCPUs (AMD EPYC)."]}